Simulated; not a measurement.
{"formula": "C12H8Eu2N4O14", "space_group": "C2/c", "property": "relaxed structure and formation energy", "method": {"name": "r²SCAN+rVV10", "program": "dft", "known_error": "On molecular and organic crystals with hydrogen in our tests, none with a Hubbard U, it put 14 formation energies 0.1 eV per atom below their measured enthalpies, and made volumes 5% too small, on average. Its competing phases and elements may have used any of our builds. Put on one zero, their energies agreed within 0.13 meV per atom in nine of ten, but about one magnetic run in fifty ended in another state."}, "notes": ["The hull is built from a list of measured and predicted phases of these elements, in the same method. Most of those were relaxed by a learned potential and then loosely by DFT, which in a few left the potential's cell as it was.", "The formula unit of a net moment is EuC₆O₇N₂H₄.", "The formation energy leaves out zero-point energy, which matters with so much hydrogen, and in our tests those of compounds rich in N–H bonds lay 0.06 to 0.19 eV per atom below their measured enthalpies.", "An organic compound can lie far above the hull and still keep, since its bonds change only over high barriers.", "The groups are judged by their atoms' distances, and leave out bonds to metals.", "A label such as C1 counts that element's sites, in the structure's order.", "Our list of phases has no other structure of this formula, so none was compared.", "r²SCAN puts Eu's filled 4f levels too high, which narrows the gap of a compound of divalent Eu or closes it, and its volume can be 5% too small. It also binds trivalent Eu too weakly, by about 0.6 eV for each Eu atom beyond its usual error, in our test against measurement.", "Beside the open 4f shell of trivalent Ce, Eu or Yb, the gap in r²SCAN+rVV10 usually opens at the 4f levels, and was 4 to 8 times too narrow in our tests on five oxides.", "r²SCAN+rVV10 can choose the wrong magnetic order, or give one to a crystal that really has none."], "caution": "Some of these results are doubtful; see the notes after them.", "values": {"formation_energy_eV_per_atom": -1.067, "energy_above_hull_meV_per_atom": 109, "cohesive_energy_eV_per_atom": 5.44, "band_gap_eV": 0.5, "gap_is_direct": false, "least_direct_gap_eV": 0.52, "density_g_per_cm3": 2.74, "volume_Å3_per_atom": 11.17, "magnetic_order": "ferromagnetic", "kind_of_order_is_decided_in_this_method": false, "net_moment_μB_per_formula_unit": 6.0, "covalent_groups_of_non_metals_per_formula_unit": {"C2O4": 1, "C5H2N2O4": 2, "H2O": 2}, "dimensions_of_bonding": 2, "is_polar": false, "nearest_neighbours_Å": {"O–H": 0.98, "N–H": 1.03, "C–H": 1.08, "C–O": 1.25, "C–N": 1.32, "Eu–O": 2.34}, "neighbours": {"Eu": "7 O at 2.34 to 2.47 Å and 1 N at 2.61 Å", "C1, C5 and C6": "2 O at 1.25 to 1.27 Å (123 to 127° apart) and 1 C at 1.47 to 1.55 Å", "C2": "1 H at 1.08 Å and 2 N at 1.32 and 1.34 Å (N–C–N 111°)", "C3 and C4": "1 N at 1.37 Å and 2 C at 1.39 to 1.48 Å", "O1, O2, O3, O4, O5 and O6": "1 C at 1.25 to 1.27 Å and 1 Eu at 2.34 to 2.47 Å", "O7": "2 H at 0.98 and 0.99 Å (101° apart) and 1 Eu at 2.37 Å", "N1": "1 H at 1.03 Å and 2 C at 1.34 and 1.37 Å (C–N–C 108°)", "N2": "2 C at 1.32 and 1.37 Å (106° apart) and 1 Eu at 2.61 Å", "H1": "1 C at 1.08 Å", "H2": "1 N at 1.03 Å, facing 1 O at 1.79 Å (N–H···O 165°)", "H3": "1 O at 0.98 Å, facing 1 O at 1.85 Å (O–H···O 153°)", "H4": "1 O at 0.99 Å, facing 1 O at 1.72 Å (O–H···O 152°)"}, "lowest_mixture_of_other_formulas": [{"formula": "NH4HCO3", "space_group": "Pccn", "share_of_atoms": 0.375, "formation_energy_eV_per_atom": -0.965, "structure_is_from": "the Materials Project"}, {"formula": "Eu2(CO3)3", "space_group": "C2", "share_of_atoms": 0.35, "formation_energy_eV_per_atom": -2.217, "structure_is_by_analogy": true}, {"formula": "C", "share_of_atoms": 0.175}, {"formula": "N2", "space_group": "P4_2/mnm", "share_of_atoms": 0.05, "formation_energy_eV_per_atom": -0.047, "structure_is_from": "the Materials Project"}, {"formula": "C3H3O3N3", "space_group": "C2/c", "share_of_atoms": 0.05, "formation_energy_eV_per_atom": -0.711, "structure_is_from": "the Materials Project"}], "energy_above_that_mixture_meV_per_atom": 109}, "measured": ["Measured at an unlisted temperature: a = 21.911 Å, b = 6.740 Å, c = 13.188 Å and β = 106.90° (Lu et al., Crystal Growth & Design, 2010; COD 4501646). The relaxed volume is 4.1% smaller. In the measured cell, the relaxed fractional coordinates put the farthest atom 0.37 Å from its measured place.", "Measured: volume 11.65 Å³/atom (293 K, diffraction)."], "structure": {"cell": {"a": 21.088, "b": 6.735, "c": 12.999, "beta": 104.47}, "sites": [["Eu", "8f", 0.1491, 0.0638, 0.1198], ["C", "8f", 0.0037, 0.0675, 0.9536], ["C", "8f", 0.0877, 0.4691, 0.2602], ["C", "8f", 0.1302, 0.3886, 0.4273], ["C", "8f", 0.1372, 0.2336, 0.3608], ["C", "8f", 0.1546, 0.4273, 0.5424], ["C", "8f", 0.171, 0.0409, 0.3815], ["O", "8f", 0.0465, 0.101, 0.6187], ["O", "8f", 0.0604, 0.1327, 0.9599], ["O", "8f", 0.1581, 0.3943, 0.0708], ["O", "8f", 0.1711, 0.2845, 0.6063], ["O", "8f", 0.1751, 0.0554, 0.7993], ["O", "8f", 0.1942, 0.0219, 0.9736], ["O", "8f", 0.2366, 0.3972, 0.8092], ["N", "8f", 0.0985, 0.4653, 0.8607], ["N", "8f", 0.1107, 0.2869, 0.2571], ["H", "8f", 0.0643, 0.4403, 0.6929], ["H", "8f", 0.0849, 0.3305, 0.8859], ["H", "8f", 0.2181, 0.3978, 0.7322], ["H", "8f", 0.2167, 0.2753, 0.8292]], "relaxed_in": "r²SCAN+rVV10", "before_relaxation": {"source": "a measured one from the Crystallography Open Database", "space_group": "C2/c", "cell": {"a": 21.911, "b": 6.74, "c": 13.188, "beta": 106.9}, "sites": [["Eu", "8f", 0.146, 0.0789, 0.1145], ["C", "8f", 0.0007, 0.0792, 0.9565], ["C", "8f", 0.0884, 0.4755, 0.2581], ["C", "8f", 0.1286, 0.3796, 0.4228], ["C", "8f", 0.1343, 0.2315, 0.3542], ["C", "8f", 0.154, 0.409, 0.5399], ["C", "8f", 0.1649, 0.0304, 0.3737], ["O", "8f", 0.0509, 0.1039, 0.6169], ["O", "8f", 0.0529, 0.1582, 0.9639], ["O", "8f", 0.1577, 0.4142, 0.0735], ["O", "8f", 0.1703, 0.2614, 0.5977], ["O", "8f", 0.1741, 0.049, 0.7912], ["O", "8f", 0.1793, 0.0509, 0.9618], ["O", "8f", 0.2407, 0.3896, 0.8097], ["N", "8f", 0.099, 0.4677, 0.8589], ["N", "8f", 0.1095, 0.2915, 0.2496], ["H", "8f", 0.0686, 0.445, 0.7003], ["H", "8f", 0.0889, 0.3549, 0.88], ["H", "8f", 0.215, 0.4098, 0.7476], ["H", "8f", 0.2211, 0.3204, 0.8451]]}}, "notes_on_the_results": {"notes": ["DFT reaches this structure both by itself and after a learned potential has taken the relaxation's first steps. No distortion of lower symmetry was looked for, except any that an order of spins or orbitals brings, so the crystal may be unstable against one.", "The lowest orders that were compared lie within 1 meV per magnetic atom of each other, so in this method the crystal would order only below about 10 K, if at all, unless other pairs of spins couple more strongly.", "The strongest bonds, judged by their lengths, form layers, and the shortest contact between those is O–H at 1.72 Å. Between atoms other than H it is O–O at 2.63 Å.", "The formation energy is relative to distorted bcc Eu (antiferromagnetic in r²SCAN+rVV10), graphite, O₂ molecules, N₂ molecules and H₂ molecules.", "The relaxed crystal is itself among the listed phases, and the Materials Project or the COD lists a sample in its space group.", "Its Eu has a moment of about 6 μB, which marks it as trivalent, or nearly so. The real trivalent ion has no moment in its ground state, since its orbital moment, which is left out here, cancels its spin. r²SCAN+rVV10 also puts its one empty majority-spin 4f level at or just above the Fermi level, which closes any real gap or makes it far too narrow.", "The magnetic order is undecided, since the lowest states are too close to rank with confidence.", "The band gap is indirect, from the zone-boundary point k = (1, 0, 0) to the zone-boundary point k = (0.5, 0.5, 0). Both edges of the gap belong to the majority spin. The least direct gap within one spin lies at the zone-boundary point k = (1, 0, 0). Here k is in the reciprocal axes of the conventional cell."]}, "run_times": {"relaxation_and_ground_state": ["The learned potential PET-OMat, first guess at the structure, which DFT may not use (80 atoms): 32 s on 4 vCPUs (AMD EPYC).", "r²SCAN+rVV10 single point, 15 runs (spin-polarised): from 24 s (80 atoms, 12 k-points) to 73 s (160 atoms, 18 k-points, light settings) on 16 vCPUs (AMD EPYC), summing to 11 min.", "r²SCAN+rVV10 relaxation, 6 runs (spin-polarised): from 61 s (80 atoms, 24 k-points, 2 steps) to 2.7 min (80 atoms, 60 k-points, 2 steps) on 16 vCPUs (AMD EPYC), summing to 11 min.", "r²SCAN+rVV10 single point with band energies, 2 runs (80 atoms, 60 k-points, spin-polarised): 73 s (bands at 13 k-points) and 2.1 min (bands at 65 k-points) on 16 vCPUs (AMD EPYC).", "Together these used 6.8 vCPU-hours."]}}